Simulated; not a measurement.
{"formula": "La2Ir3ZnGe4", "space_group": "P-4m2", "property": "orbital make-up of the electronic states", "method": {"name": "r²SCAN, with Löwdin's projections of the states", "program": "our DFT code", "known_error": "In our tests on 61 crystals, our DFT code and VASP agreed within 0.05 eV on a centre and 1 point on a share nine times in ten, but another choice of orbitals often changes a share by 10 to 60% of itself, and typically moves a centre by 0.1 eV, or by 0.3 for an early metal's d and 0.7 for a metal's p."}, "notes": ["Our DFT code projects the states on free atoms' orbitals, made orthogonal by Löwdin's method, and our own script averages over energy, so counts and shares are approximate.", "A shell's centre is the mean energy of the middle 80% of its filled states, over all its element's atoms, and its marks are the means around their 10% and 90% points. Its count includes its share of the bonds, so a formally empty shell has one too.", "In our tests against measurement (in arXiv:1505.05245 and arXiv:2007.11150), r²SCAN put the d states of Zn and Cd 1.6 to 3.2 eV too high.", "Energies are from the Fermi level, and states are counted down to −12 eV, or −17 for La 5d, Zn 3d, Ge 4s and Ge 4p. A shell may have gaps between its marks, so its centre is a mean and needn't be a level. Weight in a distant band can pull a mark far out, and the centre too.", "Densities of states are of both spins, and are converged to about 5%, except beside narrow peaks and in dips. Those at the Fermi level are averaged over about 0.1 eV, so beside a steep edge they take in its tail.", "The rest of the states lies in shells that aren't named, such as most elements' outer s, or in no orbital, as between the atoms. Most metals' empty p shells aren't projected on, so their neighbours' counts and shares take in part of that weight.", "The d shell of La is wide enough to take in part of the neighbours' states, so its weight in the filled states and at the Fermi level can be too high.", "The f shell of La is empty in the free atom, so its count is mixed in from other states, and its weight in the filled states and at the Fermi level depends much on the projection.", "These states are calculated without spin–orbit coupling, which would split Ir 5d."], "structure": {"cell": {"a": 4.326, "c": 10.166}, "sites": [["La", "2g", 0, 0.5, 0.2559], ["Ir", "1a", 0, 0, 0], ["Ir", "2g", 0, 0.5, 0.6221], ["Zn", "1b", 0.5, 0.5, 0], ["Ge", "1c", 0.5, 0.5, 0.5], ["Ge", "1d", 0, 0, 0.5], ["Ge", "2g", 0, 0.5, 0.864]], "relaxed_in": "r²SCAN", "starting_structure": "a calculated one from the Alexandria database"}, "values": {"filled_shells": {"La 5d": {"electrons_per_atom": 2.2, "centre_eV": -2.73, "lower_mark_eV": -8.3, "upper_mark_eV": -0.3}, "La 4f": {"electrons_per_atom": 0.2, "centre_eV": -1.86, "lower_mark_eV": -5.3, "upper_mark_eV": -0.2}, "Ir 5d": {"electrons_per_atom": 8.1, "centre_eV": -2.74, "lower_mark_eV": -5.0, "upper_mark_eV": -0.9}, "Zn 3d": {"electrons_per_atom": 9.9, "centre_eV": -7.69, "lower_mark_eV": -7.9, "upper_mark_eV": -7.4}, "Ge 4s": {"electrons_per_atom": 1.4, "centre_eV": -9.18, "lower_mark_eV": -10.7, "upper_mark_eV": -4.0}, "Ge 4p": {"electrons_per_atom": 2.9, "centre_eV": -3.6, "lower_mark_eV": -7.0, "upper_mark_eV": -0.6}}, "states_at_the_fermi_level_per_eV_per_atom": 0.56, "mean_states_per_eV_per_atom_in_ranges_from_the_fermi_level": {"−1.5 to 0 eV": 0.64, "−0.3 to 0 eV": 0.61, "0 to 0.3 eV": 0.51, "0 to 1.5 eV": 0.37}, "shares_at_the_fermi_level_percent": {"Ir 5d": 35, "Ge 4p": 29, "La 5d": 23, "La 4f": 3, "Ge 4s": 2, "the rest": 7}, "states_at_the_fermi_level_per_eV_per_atom_of_its_element": {"La 5d": 0.64, "La 4f": 0.093, "Ir 5d": 0.66, "Zn 3d": 0.019, "Ge 4s": 0.03, "Ge 4p": 0.4}}, "ground_state": {"method": "r²SCAN", "program": "our DFT code", "energy_above_hull_meV_per_atom": 52, "magnetic_order": "none"}, "notes_on_the_results": {"notes": ["Within 1.5 eV of the Fermi level the density of states, per eV and atom and averaged over about 0.1 eV, is highest (0.74) at −0.45 eV. It stays above half of that from −2.78 to +0.47 eV, which reaches beyond those 1.5 eV. Within 1.5 eV of the Fermi level it is lowest (0.27) at +1.15 eV."]}, "run_times": {"this_property": ["Our DFT code, r²SCAN single point with density of states (10 atoms, 256 k-points, 1,575-point k-mesh for the density of states): 36 s on 16 vCPUs (AMD EPYC)."]}}